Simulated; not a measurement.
{"material": "NiGa on CdSe(10-10)", "family": "semiconductors under one contact", "design": {"semiconductor": "CdSe", "face": "(10-10)", "contact": "NiGa"}, "name": "NiGa on CdSe(10-10)", "semiconductor": "CdSe", "semiconductor_face": "(10-10)", "contact": "NiGa", "contact_structure": "CsCl type", "contact_space_group": "Pm-3m", "spin": "none, so any magnetic order is left out", "terminating_element": null, "segregated_element": null, "method": "Periodic cells of alternating semiconductor and contact, each with two interfaces and its own orientation of the contact, which takes the strain. The learned potential PET-MAD chose each cell's endings and arrangement. Our DFT code then relaxed all but the semiconductor's middle in r²SCAN (PAW, 480 eV). A barrier joins r²SCAN's Fermi level to the bulk's HSE06 band edges through the electrostatic potential in that middle, with spin–orbit coupling in the valence edge. It and the interface energy are means of the cell's two interfaces. The interface energy is against the bulk semiconductor and the strained contact, whose strain energy is the learned potential's, at the chemical potentials given, which are in the middle of any range that is left free, and against the pure element for any added atoms. That with no reservoir has each cell at the potentials that favour it least, of those that the two crystals allow. A relaxation has settled once its forces are under 0.12 eV/Å and the next step promises under 0.03 eV, or once they are under 0.35 eV/Å and two steps have gained under 0.03 eV.", "check_against_measurements": {"summary": "The calculated electron barriers were compared with 84 published values, for cleanly laid metals and a few silicides on 16 semiconductors, and their difference between two semiconductors under one contact was 0.42 eV off (root mean square), or 0.38 eV without two partly finished cases. Diamond, SiC, GaN and ZnO were then set aside, as their barriers had been 0.6 to 1.2 eV off in separate checks of changing the contact, and on the other eleven it was 0.30 eV off, against 0.58 eV for predicting none, with barriers that were 0.16 eV too low on average, and nearly 0.4 eV on ZnS, ZnTe and CdTe. The difference between two contacts on one III–V crystal was worse than predicting none, and so was that between two nitrides or other such compounds on Si or Ge. On Ge, counting a later comparison, six of the seven contacts that were calculated under 0.35 eV measure 0.49 to 0.60. The ordered alloys, InAs, GaSb, AlSb, AlP, BP, BAs, BeTe, CdSe, the polar faces of CdS, compound contacts on any of these but Si and Ge, hole barriers, interface energies and the effect of changing the face are unchecked.", "properties": {"electron barrier": {"bar": "missed, with an error in a change of 0.42 eV, against a bar of 0.40 and 1.50 for predicting no change, once two partly finished cases are counted", "least_change_taken_as_resolved": "0.45 eV"}}, "failed": {"a barrier's change between two contacts on one III–V crystal": "an error in a change of 0.22 eV, against a bar of 0.40 and 0.17 for predicting no change", "a barrier's change between two nitrides or other such compounds on Si or Ge": "an error in a change of 0.36 eV, against a bar of 0.40 and 0.26 for predicting no change"}}, "notes": ["every interface is clean and at 0 K; the search lets the outer 3 to 4 Å of each crystal mix, which for a reactive metal can take up most or all of the contact, as that may be only 11 Å thick", "the search is short and can miss the lowest arrangement, and the barriers have no image lowering or band bending", "the k-mesh is shifted to leave out the zone's centre, so states at a band's very edge aren't sampled; a negative barrier means that the Fermi level lies in the band, and its size is rough", "VASP supplied the band edges' small steps from the k-mesh to the true extrema, and the spin–orbit shift"], "caution": "Some of these results are doubtful; see the notes after them.", "electron_barrier_eV": 0.14, "hole_barrier_eV": 1.28, "hse06_band_gap_eV": 1.41, "interface_energy_J_per_m2": 0.96, "interface_energy_with_no_reservoir_J_per_m2": 1.28, "values_are": "means over the cells", "cells_without_a_result": 0, "barrier_standard_error_eV": 0.08, "barrier_standard_error_is": "from the 0.14 eV by which such a contact's cells usually scatter", "chemical_potentials_against_the_elements_eV": {"Cd": -0.76, "Se": -0.76, "Ni": -0.36, "Ga": -0.36}, "cells": [{"contact_face": "(210)", "contact_strains_percent": [4.5, -4.5], "area_angstrom2": 92.4, "formula": "Cd39Ga51Ni44Se42", "electron_barrier_eV": -0.01, "hole_barrier_eV": 1.42, "interface_energy_J_per_m2": 0.94, "rough_electron_barriers_at_the_semiconductors_upper_and_lower_faces_from_the_field_in_its_middle_eV": [0.05, -0.07], "k_mesh": [4, 2, 1], "largest_force_eV_per_angstrom": 0.055, "relaxation_settled": true, "thickest_mixed_layer_angstrom": 0.3, "contact_atoms": 95, "contact_atoms_over_3.6_angstrom_from_the_semiconductors": 70, "structure_from_the_learned_potential": {"lattice_angstrom": [[0.0, 7.089, 0.0], [-13.038, 0.0, 0.0], [1.566, -2.488, 38.804]], "species": ["Ni", "Ni", "Ni", "Ni", "Ni", "Ga", "Ga", "Ga", "Ga", "Ga", "Ni", "Ni", "Ni", "Ni", "Ni", "Ga", "Ga", "Ga", "Ga", "Ga", "Ni", "Ni", "Ni", "Ni", "Ga", "Ga", "Ga", "Ga", "Ga", "Se", "Cd", "Se", "Se", "Se", "Se", "Se", "Cd", "Cd", "Cd", "Cd", "Se", "Cd", "Cd", "Se", "Se", "Cd", "Se", "Cd", "Se", "Cd", "Se", "Cd", "Se", "Cd", "Se", "Cd", "Se", "Cd", "Se", "Cd", "Se", "Cd", "Se", "Cd", "Se", "Cd", "Se", "Cd", "Se", "Cd", "Se", "Cd", "Se", "Cd", "Se", "Cd", "Se", "Cd", "Se", "Cd", "Se", "Cd", "Se", "Cd", "Se", "Cd", "Se", "Cd", "Se", "Cd", "Se", "Cd", "Se", "Se", "Cd", "Cd", "Cd", "Se", "Se", "Cd", "Se", "Se", "Cd", "Se", "Cd", "Se", "Se", "Ga", "Cd", "Se", "Cd", "Ga", "Ga", "Ga", "Ga", "Ga", "Ni", "Ni", "Ni", "Ni", "Ni", "Ga", "Ga", "Ga", "Ga", "Ga", "Ni", "Ni", "Ni", "Ni", "Ni", "Ga", "Ga", "Ga", "Ga", "Ga", "Ni", "Ni", "Ni", "Ni", "Ni", "Ga", "Ga", "Ga", "Ga", "Ga", "Ni", "Ni", "Ni", "Ni", "Ni", "Ga", "Ga", "Ga", "Ga", "Ga", "Ni", "Ni", "Ni", "Ni", "Ni", "Ga", "Ga", "Ga", "Ga", "Ga", "Ni", "Ni", "Ni", "Ni", "Ni", "Ga", "Ga", "Ga", "Ga", "Ga"], "cartesian_positions_angstrom": [[-5.215, 6.263, -16.704], [-2.498, 0.674, -16.59], [-12.889, 2.087, -16.354], [-10.269, 3.452, -16.3], [-7.823, 4.831, -16.306], [-4.714, 1.635, -16.156], [-1.989, 3.122, -15.98], [-7.322, 0.214, -15.897], [-12.372, 4.515, -15.714], [-9.865, 5.885, -15.653], [-4.241, 4.05, -15.54], [-6.781, 2.698, -15.121], [-1.445, 5.587, -15.118], [-11.899, 6.988, -14.951], [-9.252, 1.455, -14.712], [-3.593, 6.498, -14.682], [-11.434, 2.312, -14.39], [-6.117, 5.195, -14.547], [-1.044, 0.882, -14.383], [-8.773, 3.73, -14.232], [-3.179, 1.861, -14.318], [-5.594, 0.513, -14.23], [-0.563, 3.222, -13.984], [-8.239, 6.193, -13.923], [-2.724, 4.172, -13.587], [-5.105, 2.901, -13.455], [-12.909, 5.73, -13.278], [-7.527, 1.21, -13.061], [-10.345, 0.12, -13.022], [-8.717, 4.788, -11.953], [-4.245, 0.412, -11.968], [-0.031, 3.943, -11.752], [-4.25, 4.454, -11.552], [-10.935, 0.789, -10.788], [-6.637, 1.046, -10.695], [-1.992, 0.614, -10.716], [-10.664, 3.383, -10.691], [-6.723, 3.667, -10.524], [-2.241, 3.14, -10.259], [-10.851, 6.992, -8.26], [-10.846, 4.339, -8.226], [-2.179, -0.043, -8.197], [-6.607, 0.081, -8.12], [-6.527, 4.504, -8.079], [-2.136, 4.377, -7.99], [-8.709, 3.552, -6.87], [-8.778, 0.892, -6.909], [-4.351, 3.502, -6.852], [-4.366, 0.855, -6.941], [-12.964, 3.441, -6.843], [-13.004, 0.796, -6.945], [-4.346, 7.088, -4.391], [-4.346, 4.424, -4.391], [-13.038, 7.088, -4.391], [-13.038, 4.424, -4.391], [-8.692, 7.088, -4.391], [-8.692, 4.424, -4.391], [-6.519, 3.544, -3.136], [-6.519, 0.879, -3.136], [-2.173, 3.544, -3.136], [-2.173, 0.879, -3.136], [-10.865, 3.544, -3.136], [-10.865, 0.879, -3.136], [-2.173, 7.088, -0.627], [-2.173, 4.424, -0.627], [-10.865, 7.088, -0.627], [-10.865, 4.424, -0.627], [-6.519, 7.088, -0.627], [-6.519, 4.424, -0.627], [-4.346, 3.544, 0.627], [-4.346, 0.879, 0.627], [-13.038, 3.544, 0.627], [-13.038, 0.879, 0.627], [-8.692, 3.544, 0.627], [-8.692, 0.879, 0.627], [-13.038, 7.088, 3.136], [-13.038, 4.424, 3.136], [-8.692, 7.088, 3.136], [-8.692, 4.424, 3.136], [-4.346, 7.088, 3.136], [-4.346, 4.424, 3.136], [-2.173, 3.544, 4.391], [-2.173, 0.879, 4.391], [-10.865, 3.544, 4.391], [-10.865, 0.879, 4.391], [-6.519, 3.544, 4.391], [-6.519, 0.879, 4.391], [-10.929, 7.048, 6.872], [-10.89, 4.392, 6.928], [-6.438, 7.082, 6.873], [-6.492, 4.423, 6.91], [-2.203, 7.09, 6.887], [-2.141, 4.419, 6.905], [-8.686, 0.9, 7.942], [-4.316, 3.518, 8.097], [-13.044, 3.488, 8.183], [-8.677, 3.545, 8.141], [-0.042, 0.822, 8.205], [-4.33, 0.864, 8.262], [-8.571, -0.06, 10.354], [-4.161, 4.488, 10.608], [-8.705, 4.425, 10.651], [-0.198, 7.013, 10.712], [-0.035, 4.324, 10.762], [-4.279, 0.093, 10.839], [-10.813, 0.826, 11.466], [-6.636, 1.105, 11.721], [-2.149, 3.675, 11.935], [-6.459, 4.006, 12.009], [-2.171, 1.12, 12.133], [-10.783, 3.536, 12.218], [-7.668, 1.939, 13.85], [-2.389, 4.966, 14.015], [-10.348, 0.688, 13.826], [-12.853, 6.426, 14.09], [-4.92, 3.386, 14.236], [-1.912, 0.34, 14.521], [-7.128, 4.186, 14.637], [-9.773, 2.948, 14.604], [-4.474, 5.721, 14.931], [-12.307, 1.656, 14.828], [-11.839, 4.074, 14.97], [-9.238, 5.313, 14.884], [-6.649, 6.611, 14.984], [-4.091, 1.104, 15.103], [-1.344, 2.707, 15.228], [-8.716, 0.561, 15.582], [-11.172, 6.484, 15.822], [-0.79, 5.099, 15.96], [-6.257, 1.876, 15.869], [-3.311, 3.751, 16.089], [-2.848, 6.198, 16.582], [-0.301, 0.461, 16.581], [-8.264, 3.05, 16.495], [-5.668, 4.433, 16.582], [-10.704, 1.801, 16.572], [-2.405, 1.512, 17.181], [-10.296, 4.234, 17.042], [-7.822, 5.438, 17.016], [-5.13, -0.171, 17.161], [-12.741, 2.963, 17.229], [-9.753, 6.606, 17.811], [-7.325, 0.723, 17.703], [-12.252, 5.367, 17.849], [-1.813, 3.936, 17.913], [-4.616, 2.274, 17.718], [-9.256, 1.91, 18.564], [-6.794, 3.11, 18.421], [-11.737, 0.706, 18.537], [-1.311, 6.435, 18.52], [-4.066, 4.756, 18.423], [-8.791, 4.346, 19.064], [-6.29, 5.618, 18.96], [-11.242, 3.128, 19.164], [-0.814, 1.755, 19.1], [-3.547, 0.148, 19.036], [-8.269, 6.75, 19.823], [-5.76, 0.91, 19.577], [-10.737, 5.529, 19.886], [-0.258, 4.222, 19.806], [-3.053, 2.597, 19.668], [-7.711, 2.077, 20.479], [-5.236, 3.42, 20.287], [-10.26, 0.821, 20.548], [-12.822, 6.597, 20.441], [-2.488, 5.076, 20.298], [-7.263, 4.494, 20.979], [-4.762, 5.846, 20.821], [-9.728, 3.255, 21.18], [-12.318, 1.957, 21.069], [-1.971, 0.509, 20.913], [-6.705, 6.973, 21.73], [-4.274, 1.288, 21.504], [-9.199, 5.65, 21.889], [-11.807, 4.32, 21.798], [-1.434, 2.903, 21.603]]}, "structure_relaxed_in_r2scan": {"lattice_angstrom": [[0.0, 7.089, 0.0], [-13.038, 0.0, 0.0], [1.56, -2.49, 38.838]], "species": ["Ni", "Ni", "Ni", "Ni", "Ni", "Ga", "Ga", "Ga", "Ga", "Ga", "Ni", "Ni", "Ni", "Ni", "Ni", "Ga", "Ga", "Ga", "Ga", "Ga", "Ni", "Ni", "Ni", "Ni", "Ga", "Ga", "Ga", "Ga", "Ga", "Se", "Cd", "Se", "Se", "Se", "Se", "Se", "Cd", "Cd", "Cd", "Cd", "Se", "Cd", "Cd", "Se", "Se", "Cd", "Se", "Cd", "Se", "Cd", "Se", "Cd", "Se", "Cd", "Se", "Cd", "Se", "Cd", "Se", "Cd", "Se", "Cd", "Se", "Cd", "Se", "Cd", "Se", "Cd", "Se", "Cd", "Se", "Cd", "Se", "Cd", "Se", "Cd", "Se", "Cd", "Se", "Cd", "Se", "Cd", "Se", "Cd", "Se", "Cd", "Se", "Cd", "Se", "Cd", "Se", "Cd", "Se", "Se", "Cd", "Cd", "Cd", "Se", "Se", "Cd", "Se", "Se", "Cd", "Se", "Cd", "Se", "Se", "Ga", "Cd", "Se", "Cd", "Ga", "Ga", "Ga", "Ga", "Ga", "Ni", "Ni", "Ni", "Ni", "Ni", "Ga", "Ga", "Ga", "Ga", "Ga", "Ni", "Ni", "Ni", "Ni", "Ni", "Ga", "Ga", "Ga", "Ga", "Ga", "Ni", "Ni", "Ni", "Ni", "Ni", "Ga", "Ga", "Ga", "Ga", "Ga", "Ni", "Ni", "Ni", "Ni", "Ni", "Ga", "Ga", "Ga", "Ga", "Ga", "Ni", "Ni", "Ni", "Ni", "Ni", "Ga", "Ga", "Ga", "Ga", "Ga", "Ni", "Ni", "Ni", "Ni", "Ni", "Ga", "Ga", "Ga", "Ga", "Ga"], "cartesian_positions_angstrom": [[-5.27, 6.222, -16.719], [-2.505, 0.684, -16.602], [-12.882, 2.101, -16.351], [-10.232, 3.506, -16.282], [-7.817, 4.848, -16.254], [-4.765, 1.592, -16.172], [-1.997, 3.126, -15.993], [-7.336, 0.23, -15.892], [-12.355, 4.54, -15.709], [-9.854, 5.944, -15.668], [-4.297, 3.996, -15.552], [-6.814, 2.695, -15.088], [-1.422, 5.599, -15.121], [-11.898, 7.008, -14.939], [-9.232, 1.485, -14.716], [-3.594, 6.464, -14.721], [-11.416, 2.333, -14.403], [-6.125, 5.197, -14.515], [-1.047, 0.89, -14.381], [-8.786, 3.756, -14.201], [-3.206, 1.829, -14.344], [-5.583, 0.489, -14.219], [-0.566, 3.222, -14.01], [-8.258, 6.196, -13.897], [-2.741, 4.164, -13.631], [-5.12, 2.868, -13.458], [-12.905, 5.782, -13.263], [-7.512, 1.206, -13.066], [-10.34, 0.139, -13.049], [-8.713, 4.789, -11.894], [-4.243, 0.372, -11.969], [-0.013, 3.952, -11.771], [-4.206, 4.456, -11.527], [-10.963, 0.796, -10.798], [-6.639, 1.052, -10.678], [-1.974, 0.605, -10.712], [-10.653, 3.382, -10.69], [-6.694, 3.681, -10.532], [-2.216, 3.133, -10.275], [-10.846, 6.996, -8.299], [-10.851, 4.345, -8.208], [-2.185, -0.046, -8.206], [-6.615, 0.083, -8.137], [-6.524, 4.509, -8.06], [-2.128, 4.372, -7.98], [-8.712, 3.55, -6.886], [-8.785, 0.89, -6.896], [-4.349, 3.499, -6.869], [-4.371, 0.849, -6.929], [-12.96, 3.431, -6.854], [-13.0, 0.785, -6.938], [-4.346, 7.088, -4.391], [-4.346, 4.424, -4.391], [-13.038, 7.088, -4.391], [-13.038, 4.424, -4.391], [-8.692, 7.088, -4.391], [-8.692, 4.424, -4.391], [-6.519, 3.544, -3.136], [-6.519, 0.879, -3.136], [-2.173, 3.544, -3.136], [-2.173, 0.879, -3.136], [-10.865, 3.544, -3.136], [-10.865, 0.879, -3.136], [-2.173, 7.088, -0.627], [-2.173, 4.424, -0.627], [-10.865, 7.088, -0.627], [-10.865, 4.424, -0.627], [-6.519, 7.088, -0.627], [-6.519, 4.424, -0.627], [-4.346, 3.544, 0.627], [-4.346, 0.879, 0.627], [-13.038, 3.544, 0.627], [-13.038, 0.879, 0.627], [-8.692, 3.544, 0.627], [-8.692, 0.879, 0.627], [-13.038, 7.088, 3.136], [-13.038, 4.424, 3.136], [-8.692, 7.088, 3.136], [-8.692, 4.424, 3.136], [-4.346, 7.088, 3.136], [-4.346, 4.424, 3.136], [-2.173, 3.544, 4.391], [-2.173, 0.879, 4.391], [-10.865, 3.544, 4.391], [-10.865, 0.879, 4.391], [-6.519, 3.544, 4.391], [-6.519, 0.879, 4.391], [-10.939, 7.045, 6.888], [-10.888, 4.39, 6.918], [-6.435, 7.079, 6.887], [-6.496, 4.422, 6.9], [-2.211, 7.091, 6.906], [-2.142, 4.422, 6.888], [-8.688, 0.906, 7.912], [-4.318, 3.527, 8.115], [-13.048, 3.49, 8.189], [-8.678, 3.552, 8.171], [-0.048, 0.828, 8.194], [-4.336, 0.874, 8.249], [-8.579, -0.068, 10.338], [-4.147, 4.511, 10.597], [-8.721, 4.424, 10.659], [-0.2, 7.033, 10.732], [-0.042, 4.336, 10.743], [-4.273, 0.119, 10.859], [-10.814, 0.844, 11.419], [-6.647, 1.121, 11.665], [-2.141, 3.707, 11.938], [-6.452, 4.013, 12.009], [-2.166, 1.167, 12.108], [-10.84, 3.517, 12.258], [-7.659, 1.9, 13.817], [-2.353, 4.984, 14.018], [-10.368, 0.648, 13.792], [-12.872, 6.432, 14.085], [-4.9, 3.4, 14.222], [-1.914, 0.379, 14.535], [-7.138, 4.138, 14.624], [-9.757, 2.909, 14.596], [-4.445, 5.748, 14.911], [-12.252, 1.67, 14.842], [-11.83, 4.072, 14.99], [-9.239, 5.282, 14.857], [-6.646, 6.574, 14.994], [-4.086, 1.142, 15.091], [-1.305, 2.715, 15.223], [-8.723, 0.523, 15.521], [-11.171, 6.457, 15.81], [-0.777, 5.08, 15.968], [-6.276, 1.832, 15.842], [-3.271, 3.791, 16.074], [-2.826, 6.221, 16.573], [-0.28, 0.452, 16.588], [-8.259, 3.016, 16.498], [-5.65, 4.425, 16.562], [-10.668, 1.766, 16.6], [-2.369, 1.534, 17.17], [-10.291, 4.191, 17.013], [-7.826, 5.418, 16.975], [-5.143, -0.186, 17.132], [-12.724, 2.902, 17.26], [-9.743, 6.594, 17.798], [-7.348, 0.722, 17.684], [-12.241, 5.348, 17.857], [-1.798, 3.925, 17.926], [-4.61, 2.276, 17.69], [-9.252, 1.926, 18.65], [-6.822, 3.098, 18.445], [-11.712, 0.69, 18.574], [-1.307, 6.404, 18.548], [-4.041, 4.777, 18.408], [-8.804, 4.367, 19.062], [-6.301, 5.605, 18.925], [-11.244, 3.149, 19.18], [-0.821, 1.725, 19.129], [-3.542, 0.137, 19.023], [-8.266, 6.776, 19.825], [-5.755, 0.89, 19.529], [-10.727, 5.583, 19.94], [-0.263, 4.224, 19.847], [-3.065, 2.561, 19.679], [-7.672, 2.087, 20.526], [-5.235, 3.414, 20.264], [-10.256, 0.843, 20.606], [-12.83, 6.609, 20.471], [-2.512, 5.048, 20.318], [-7.253, 4.516, 20.953], [-4.782, 5.825, 20.776], [-9.717, 3.262, 21.169], [-12.325, 2.013, 21.09], [-2.006, 0.476, 20.955], [-6.699, 6.978, 21.743], [-4.324, 1.261, 21.516], [-9.18, 5.677, 21.92], [-11.798, 4.342, 21.835], [-1.474, 2.881, 21.632]]}}, {"contact_face": "(111)", "contact_strains_percent": [6.8, 0.6], "area_angstrom2": 61.6, "formula": "Cd25Ga32Ni28Se28", "electron_barrier_eV": 0.22, "hole_barrier_eV": 1.2, "interface_energy_J_per_m2": 0.87, "rough_electron_barriers_at_the_semiconductors_upper_and_lower_faces_from_the_field_in_its_middle_eV": [0.16, 0.27], "depth_of_the_deepest_atom_whose_bonding_differs_from_the_bulks_angstrom": 4.3, "k_mesh": [4, 4, 1], "largest_force_eV_per_angstrom": 0.103, "relaxation_settled": true, "thickest_mixed_layer_angstrom": 0.0, "contact_atoms": 60, "contact_atoms_over_3.6_angstrom_from_the_semiconductors": 46, "structure_from_the_learned_potential": {"lattice_angstrom": [[4.346, 7.089, 0.0], [-4.346, 7.089, 0.0], [0.165, -5.35, 38.127]], "species": ["Ga", "Ga", "Ga", "Ga", "Ni", "Ni", "Ni", "Ni", "Ga", "Ga", "Ga", "Ga", "Ni", "Ni", "Ni", "Ni", "Ga", "Ga", "Ga", "Ga", "Se", "Se", "Se", "Cd", "Se", "Se", "Se", "Cd", "Cd", "Cd", "Se", "Cd", "Se", "Cd", "Se", "Cd", "Se", "Cd", "Se", "Cd", "Se", "Cd", "Se", "Cd", "Se", "Cd", "Se", "Cd", "Se", "Cd", "Se", "Cd", "Se", "Cd", "Se", "Cd", "Se", "Cd", "Se", "Cd", "Se", "Cd", "Cd", "Se", "Se", "Cd", "Cd", "Se", "Se", "Se", "Se", "Cd", "Cd", "Ga", "Ga", "Ga", "Ga", "Ni", "Ni", "Ni", "Ni", "Ga", "Ga", "Ga", "Ga", "Ni", "Ni", "Ni", "Ni", "Ga", "Ga", "Ga", "Ga", "Ni", "Ni", "Ni", "Ni", "Ga", "Ga", "Ga", "Ga", "Ni", "Ni", "Ni", "Ni", "Ga", "Ga", "Ga", "Ga", "Ni", "Ni", "Ni", "Ni"], "cartesian_positions_angstrom": [[-0.12, 13.197, -15.961], [-2.3, 9.632, -15.957], [2.035, 9.619, -15.941], [-0.122, 6.086, -15.896], [-0.137, 10.728, -15.136], [-0.2, 3.651, -15.084], [-2.314, 7.196, -14.946], [1.988, 7.198, -14.885], [2.004, 4.845, -14.327], [-0.137, 1.313, -14.333], [-2.403, 4.795, -14.264], [-0.223, 8.304, -14.185], [-0.2, 13.182, -13.605], [1.739, 9.562, -13.569], [-0.392, 5.882, -13.514], [-2.409, 9.649, -13.551], [-0.285, 10.668, -12.732], [-0.171, 3.515, -12.66], [-2.435, 7.165, -12.552], [2.251, 7.139, -12.448], [0.406, 5.88, -11.287], [2.465, 9.348, -11.306], [-0.053, 12.627, -11.281], [1.987, 3.728, -10.673], [-1.976, 8.217, -10.467], [-2.16, 4.296, -8.387], [2.186, 4.306, -8.065], [-2.203, 6.862, -8.151], [2.158, 6.85, -7.603], [-0.14, 3.589, -6.912], [0.034, 0.884, -6.903], [0.171, 10.661, -6.912], [-0.064, 7.966, -6.902], [0.0, 14.177, -4.391], [0.0, 11.513, -4.391], [0.0, 7.088, -4.391], [0.0, 4.424, -4.391], [-2.173, 10.633, -3.136], [-2.173, 7.968, -3.136], [2.173, 10.633, -3.136], [2.173, 7.968, -3.136], [-2.173, 7.088, -0.627], [-2.173, 4.424, -0.627], [2.173, 7.088, -0.627], [2.173, 4.424, -0.627], [0.0, 10.633, 0.627], [0.0, 7.968, 0.627], [0.0, 3.544, 0.627], [0.0, 0.879, 0.627], [0.0, 7.088, 3.136], [0.0, 4.424, 3.136], [0.0, 14.177, 3.136], [0.0, 11.513, 3.136], [2.173, 10.633, 4.391], [2.173, 7.968, 4.391], [-2.173, 10.633, 4.391], [-2.173, 7.968, 4.391], [2.179, 7.079, 6.882], [2.179, 4.415, 6.912], [-2.167, 7.079, 6.882], [-2.166, 4.415, 6.912], [0.008, 10.621, 8.146], [0.008, 3.532, 8.148], [0.005, 7.954, 8.147], [0.005, 0.865, 8.147], [0.006, 7.0, 10.612], [0.006, 14.083, 10.611], [0.014, 11.442, 10.688], [0.015, 4.358, 10.691], [-2.169, 8.001, 11.839], [2.181, 7.999, 11.84], [2.19, 3.823, 12.248], [-2.151, 3.821, 12.245], [-2.092, 7.006, 14.036], [2.241, 7.008, 14.041], [0.03, 10.588, 14.111], [0.031, 3.502, 14.132], [-2.131, 4.668, 14.813], [2.218, 4.667, 14.818], [0.02, 8.279, 15.049], [0.019, 1.195, 15.064], [0.035, 12.966, 15.466], [0.036, 5.873, 15.478], [-2.144, 9.392, 15.59], [2.2, 9.391, 15.582], [-2.214, 7.066, 16.461], [2.148, 7.063, 16.472], [0.043, 10.636, 16.524], [0.044, 3.541, 16.557], [2.216, 4.618, 17.271], [-2.132, 4.621, 17.26], [-0.012, 8.163, 17.366], [-0.01, 1.081, 17.384], [-2.187, 9.298, 18.161], [0.042, 5.76, 18.07], [0.039, 12.862, 18.059], [2.162, 9.301, 18.143], [0.003, 10.43, 18.917], [2.201, 6.866, 18.907], [-2.147, 6.865, 18.898], [0.005, 3.331, 18.964], [0.025, 0.898, 19.809], [-2.177, 4.428, 19.732], [2.196, 4.427, 19.751], [0.007, 7.989, 19.776], [-2.138, 9.111, 20.649], [0.05, 5.572, 20.544], [0.044, 12.685, 20.555], [2.205, 9.107, 20.625], [2.248, 6.7, 21.324], [0.056, 10.308, 21.315], [0.035, 3.148, 21.391], [-2.092, 6.697, 21.316]]}, "structure_relaxed_in_r2scan": {"lattice_angstrom": [[4.346, 7.089, 0.0], [-4.346, 7.089, 0.0], [0.061, -5.228, 38.118]], "species": ["Ga", "Ga", "Ga", "Ga", "Ni", "Ni", "Ni", "Ni", "Ga", "Ga", "Ga", "Ga", "Ni", "Ni", "Ni", "Ni", "Ga", "Ga", "Ga", "Ga", "Se", "Se", "Se", "Cd", "Se", "Se", "Se", "Cd", "Cd", "Cd", "Se", "Cd", "Se", "Cd", "Se", "Cd", "Se", "Cd", "Se", "Cd", "Se", "Cd", "Se", "Cd", "Se", "Cd", "Se", "Cd", "Se", "Cd", "Se", "Cd", "Se", "Cd", "Se", "Cd", "Se", "Cd", "Se", "Cd", "Se", "Cd", "Cd", "Se", "Se", "Cd", "Cd", "Se", "Se", "Se", "Se", "Cd", "Cd", "Ga", "Ga", "Ga", "Ga", "Ni", "Ni", "Ni", "Ni", "Ga", "Ga", "Ga", "Ga", "Ni", "Ni", "Ni", "Ni", "Ga", "Ga", "Ga", "Ga", "Ni", "Ni", "Ni", "Ni", "Ga", "Ga", "Ga", "Ga", "Ni", "Ni", "Ni", "Ni", "Ga", "Ga", "Ga", "Ga", "Ni", "Ni", "Ni", "Ni"], "cartesian_positions_angstrom": [[-0.054, 13.177, -15.955], [-2.215, 9.576, -16.002], [2.106, 9.588, -15.953], [-0.089, 6.072, -15.898], [-0.135, 10.744, -15.144], [-0.215, 3.677, -15.095], [-2.37, 7.234, -14.905], [1.929, 7.22, -14.872], [2.021, 4.855, -14.37], [-0.158, 1.321, -14.378], [-2.402, 4.808, -14.315], [-0.26, 8.314, -14.242], [-0.197, 13.21, -13.587], [1.695, 9.565, -13.577], [-0.403, 5.896, -13.518], [-2.414, 9.665, -13.596], [-0.304, 10.671, -12.748], [-0.156, 3.538, -12.689], [-2.424, 7.189, -12.548], [2.259, 7.15, -12.453], [0.409, 5.906, -11.288], [2.461, 9.378, -11.333], [-0.063, 12.605, -11.27], [1.978, 3.728, -10.68], [-2.011, 8.218, -10.44], [-2.165, 4.29, -8.358], [2.178, 4.31, -8.056], [-2.21, 6.856, -8.145], [2.149, 6.848, -7.6], [-0.135, 3.577, -6.907], [0.027, 0.881, -6.899], [0.152, 10.652, -6.911], [-0.071, 7.967, -6.897], [0.0, 14.177, -4.391], [0.0, 11.513, -4.391], [0.0, 7.088, -4.391], [0.0, 4.424, -4.391], [-2.173, 10.633, -3.136], [-2.173, 7.968, -3.136], [2.173, 10.633, -3.136], [2.173, 7.968, -3.136], [-2.173, 7.088, -0.627], [-2.173, 4.424, -0.627], [2.173, 7.088, -0.627], [2.173, 4.424, -0.627], [0.0, 10.633, 0.627], [0.0, 7.968, 0.627], [0.0, 3.544, 0.627], [0.0, 0.879, 0.627], [0.0, 7.088, 3.136], [0.0, 4.424, 3.136], [0.0, 14.177, 3.136], [0.0, 11.513, 3.136], [2.173, 10.633, 4.391], [2.173, 7.968, 4.391], [-2.173, 10.633, 4.391], [-2.173, 7.968, 4.391], [2.179, 7.064, 6.886], [2.179, 4.403, 6.91], [-2.167, 7.065, 6.888], [-2.165, 4.404, 6.91], [0.007, 10.605, 8.16], [0.006, 3.516, 8.164], [0.007, 7.941, 8.137], [0.005, 0.853, 8.137], [0.006, 6.985, 10.619], [0.005, 14.066, 10.616], [0.014, 11.425, 10.686], [0.011, 4.34, 10.692], [-2.17, 7.974, 11.832], [2.182, 7.972, 11.842], [2.188, 3.805, 12.252], [-2.158, 3.802, 12.253], [-2.056, 7.051, 14.062], [2.263, 7.027, 14.062], [0.021, 10.577, 14.111], [0.022, 3.497, 14.134], [-2.126, 4.676, 14.817], [2.219, 4.663, 14.814], [0.02, 8.283, 15.052], [0.015, 1.202, 15.071], [0.037, 12.955, 15.468], [0.039, 5.862, 15.482], [-2.12, 9.392, 15.628], [2.218, 9.396, 15.628], [-2.261, 7.078, 16.457], [2.117, 7.074, 16.458], [0.151, 10.626, 16.513], [0.161, 3.52, 16.543], [2.285, 4.626, 17.248], [-2.06, 4.628, 17.241], [-0.053, 8.14, 17.365], [-0.067, 1.061, 17.385], [-2.282, 9.245, 18.178], [0.116, 5.717, 18.049], [0.093, 12.824, 18.046], [2.073, 9.273, 18.176], [-0.079, 10.412, 18.896], [2.208, 6.855, 18.889], [-2.137, 6.845, 18.888], [-0.076, 3.329, 18.94], [-0.005, 0.924, 19.801], [-2.276, 4.426, 19.673], [2.115, 4.397, 19.709], [-0.012, 7.993, 19.771], [-2.128, 9.138, 20.661], [0.058, 5.609, 20.522], [0.039, 12.736, 20.544], [2.201, 9.158, 20.644], [2.3, 6.76, 21.294], [0.08, 10.395, 21.29], [0.126, 3.224, 21.361], [-2.013, 6.722, 21.3]]}}, {"contact_face": "(210)", "contact_strains_percent": [4.5, -4.5], "area_angstrom2": 92.4, "formula": "Cd42Ga50Ni48Se42", "electron_barrier_eV": 0.2, "hole_barrier_eV": 1.21, "interface_energy_J_per_m2": 1.06, "rough_electron_barriers_at_the_semiconductors_upper_and_lower_faces_from_the_field_in_its_middle_eV": [0.25, 0.15], "k_mesh": [4, 2, 1], "largest_force_eV_per_angstrom": 0.054, "relaxation_settled": true, "thickest_mixed_layer_angstrom": 0.0, "contact_atoms": 98, "contact_atoms_over_3.6_angstrom_from_the_semiconductors": 73, "structure_from_the_learned_potential": {"lattice_angstrom": [[4.346, 7.089, 0.0], [-8.692, 7.089, 0.0], [-1.823, -2.405, 39.765]], "species": ["Ga", "Ga", "Ga", "Ga", "Ga", "Ni", "Ni", "Ni", "Ni", "Ni", "Ga", "Ga", "Ga", "Ga", "Ga", "Ni", "Ni", "Ni", "Ni", "Ni", "Ga", "Ga", "Ga", "Ga", "Ga", "Ni", "Ni", "Cd", "Se", "Cd", "Se", "Se", "Cd", "Se", "Cd", "Cd", "Se", "Cd", "Se", "Cd", "Se", "Se", "Se", "Cd", "Cd", "Cd", "Se", "Cd", "Se", "Cd", "Se", "Cd", "Se", "Cd", "Se", "Cd", "Se", "Cd", "Se", "Cd", "Se", "Cd", "Se", "Cd", "Se", "Cd", "Se", "Cd", "Se", "Cd", "Se", "Cd", "Se", "Cd", "Se", "Cd", "Se", "Cd", "Se", "Cd", "Se", "Cd", "Se", "Cd", "Se", "Cd", "Se", "Cd", "Se", "Cd", "Se", "Cd", "Se", "Cd", "Cd", "Se", "Se", "Se", "Cd", "Cd", "Se", "Se", "Cd", "Cd", "Se", "Se", "Se", "Cd", "Cd", "Se", "Cd", "Ni", "Ga", "Ga", "Ga", "Ga", "Ga", "Ni", "Ni", "Ni", "Ni", "Ni", "Ga", "Ga", "Ga", "Ga", "Ga", "Ni", "Ni", "Ni", "Ni", "Ni", "Ga", "Ga", "Ga", "Ga", "Ga", "Ni", "Ni", "Ni", "Ni", "Ni", "Ga", "Ga", "Ga", "Ga", "Ga", "Ni", "Ni", "Ni", "Ni", "Ni", "Ga", "Ga", "Ga", "Ga", "Ga", "Ni", "Ni", "Ni", "Ni", "Ni", "Ga", "Ga", "Ga", "Ga", "Ga", "Ni", "Ni", "Ni", "Ni", "Ni", "Ga", "Ga", "Ga", "Ga", "Ga", "Ni", "Ni", "Ni", "Ni", "Ni"], "cartesian_positions_angstrom": [[-5.894, 11.515, -16.749], [1.949, 7.235, -16.73], [-5.01, 8.666, -16.677], [-3.333, 3.008, -16.66], [-4.14, 5.786, -16.649], [-2.752, 7.722, -16.12], [-0.955, 1.97, -16.109], [-1.822, 4.801, -16.117], [-4.42, 13.308, -15.965], [-3.593, 10.604, -15.904], [0.478, 3.832, -15.511], [-0.483, 6.708, -15.391], [-2.205, 12.39, -15.133], [-1.383, 9.452, -15.116], [-7.339, 7.987, -14.993], [-6.031, 9.972, -14.939], [0.92, 8.493, -14.884], [1.805, 5.742, -14.86], [-4.969, 7.042, -14.787], [-4.337, 4.233, -14.611], [-2.793, 6.121, -14.197], [-3.898, 9.024, -14.128], [-2.18, 3.214, -14.162], [3.092, 7.591, -14.103], [-4.814, 11.81, -14.026], [-0.694, 5.003, -13.783], [0.032, 2.467, -13.643], [0.236, 7.197, -12.504], [-4.397, 4.419, -12.093], [-4.413, 7.175, -12.036], [0.0, 4.02, -11.815], [-4.199, 11.944, -11.678], [0.059, 0.578, -11.695], [-2.035, 7.858, -10.874], [-2.108, 10.483, -10.743], [-6.294, 10.763, -10.582], [1.974, 7.894, -10.572], [-2.385, 3.455, -10.581], [-6.344, 8.105, -10.51], [-2.137, 7.135, -8.301], [-2.179, 11.469, -8.236], [-2.199, 4.454, -8.16], [2.168, 4.432, -8.072], [2.114, 7.079, -8.052], [-6.484, 7.041, -8.067], [-0.022, 10.66, -6.896], [-0.056, 7.996, -6.882], [-4.321, 10.609, -6.883], [-4.283, 7.947, -6.913], [-0.039, 3.528, -6.892], [-0.004, 0.867, -6.908], [0.0, 7.088, -4.391], [0.0, 4.424, -4.391], [-4.346, 7.088, -4.391], [-4.346, 4.424, -4.391], [-4.346, 14.177, -4.391], [-4.346, 11.513, -4.391], [-2.173, 3.544, -3.136], [2.173, 7.968, -3.136], [-2.173, 10.633, -3.136], [-2.173, 7.968, -3.136], [-6.519, 10.633, -3.136], [-6.519, 7.968, -3.136], [2.173, 7.088, -0.627], [2.173, 4.424, -0.627], [-2.173, 7.088, -0.627], [-2.173, 4.424, -0.627], [-6.519, 7.088, -0.627], [-2.173, 11.513, -0.627], [0.0, 3.544, 0.627], [0.0, 0.879, 0.627], [0.0, 10.633, 0.627], [0.0, 7.968, 0.627], [-4.346, 10.633, 0.627], [-4.346, 7.968, 0.627], [-4.346, 14.177, 3.136], [-4.346, 11.513, 3.136], [0.0, 7.088, 3.136], [0.0, 4.424, 3.136], [-4.346, 7.088, 3.136], [-4.346, 4.424, 3.136], [-6.519, 10.633, 4.391], [-6.519, 7.968, 4.391], [-2.173, 3.544, 4.391], [2.173, 7.968, 4.391], [-2.173, 10.633, 4.391], [-2.173, 7.968, 4.391], [-6.497, 7.079, 6.882], [-2.222, 11.503, 6.914], [2.193, 7.066, 6.887], [2.23, 4.41, 6.896], [-2.212, 7.091, 6.897], [-2.162, 4.418, 6.905], [0.051, 3.482, 8.057], [-0.025, 10.61, 8.06], [-0.003, 7.956, 8.1], [0.027, 0.828, 8.158], [-4.37, 7.978, 8.206], [-4.356, 10.658, 8.304], [-0.021, 6.915, 10.528], [0.152, 4.319, 10.567], [-4.348, 4.436, 10.584], [-4.51, 7.094, 10.711], [-8.551, 7.053, 10.674], [-4.344, 11.485, 10.854], [2.161, 7.964, 11.68], [-2.18, 7.934, 11.73], [-2.14, 3.608, 11.76], [-1.972, 10.812, 12.105], [-6.529, 8.07, 12.146], [2.098, 3.816, 12.398], [2.622, 6.956, 13.694], [-1.979, 7.275, 14.048], [-1.251, 4.519, 14.052], [-3.964, 12.91, 14.101], [-0.4, 1.703, 14.147], [-3.202, 10.105, 14.322], [-6.835, 7.675, 14.576], [-1.808, 11.947, 14.77], [0.875, 3.502, 14.833], [0.097, 6.361, 14.914], [-0.935, 9.25, 14.96], [-3.79, 3.975, 15.12], [-4.646, 6.674, 15.139], [1.356, 8.346, 15.217], [-5.543, 9.619, 15.203], [2.311, 5.277, 15.295], [-2.411, 5.768, 15.942], [-3.222, 8.404, 15.964], [3.648, 7.172, 16.058], [-1.51, 2.956, 16.096], [-4.166, 11.449, 16.184], [-7.043, 6.198, 16.609], [0.819, 1.884, 16.63], [-0.09, 4.794, 16.698], [-0.938, 7.627, 16.72], [-1.88, 10.454, 16.748], [-5.594, 8.011, 17.161], [-4.772, 5.204, 17.28], [2.203, 3.755, 17.272], [0.461, 9.518, 17.351], [1.299, 6.666, 17.344], [-1.623, 1.397, 17.948], [-2.5, 4.283, 17.931], [-3.362, 7.04, 17.95], [-4.214, 9.813, 17.944], [-5.142, 12.729, 17.972], [-1.944, 8.888, 18.662], [-2.855, 11.726, 18.632], [-8.029, 7.451, 18.539], [-0.185, 3.231, 18.584], [-1.082, 6.114, 18.627], [0.348, 7.95, 19.261], [-0.538, 10.779, 19.247], [-5.75, 6.503, 19.179], [-6.606, 9.293, 19.169], [1.205, 5.082, 19.223], [-4.351, 8.351, 19.896], [-5.222, 11.132, 19.868], [2.614, 6.908, 19.888], [-2.576, 2.712, 19.863], [-3.47, 5.554, 19.898], [-2.075, 7.393, 20.587], [-2.936, 10.183, 20.597], [-3.798, 12.994, 20.517], [-0.309, 1.662, 20.478], [-1.19, 4.565, 20.5], [-6.729, 7.79, 21.114], [1.104, 3.518, 21.1], [0.229, 6.389, 21.168], [-0.631, 9.225, 21.199], [-5.868, 4.977, 21.152], [-4.477, 6.868, 21.825], [-5.307, 9.635, 21.843], [2.538, 5.327, 21.833], [1.664, 8.213, 21.774], [-3.582, 3.992, 21.79], [3.96, 7.169, 22.393], [-1.288, 3.007, 22.353], [-2.215, 5.844, 22.467], [-3.082, 8.654, 22.612], [-3.906, 11.489, 22.534]]}, "structure_relaxed_in_r2scan": {"lattice_angstrom": [[4.346, 7.089, 0.0], [-8.692, 7.089, 0.0], [-1.834, -2.391, 39.765]], "species": ["Ga", "Ga", "Ga", "Ga", "Ga", "Ni", "Ni", "Ni", "Ni", "Ni", "Ga", "Ga", "Ga", "Ga", "Ga", "Ni", "Ni", "Ni", "Ni", "Ni", "Ga", "Ga", "Ga", "Ga", "Ga", "Ni", "Ni", "Cd", "Se", "Cd", "Se", "Se", "Cd", "Se", "Cd", "Cd", "Se", "Cd", "Se", "Cd", "Se", "Se", "Se", "Cd", "Cd", "Cd", "Se", "Cd", "Se", "Cd", "Se", "Cd", "Se", "Cd", "Se", "Cd", "Se", "Cd", "Se", "Cd", "Se", "Cd", "Se", "Cd", "Se", "Cd", "Se", "Cd", "Se", "Cd", "Se", "Cd", "Se", "Cd", "Se", "Cd", "Se", "Cd", "Se", "Cd", "Se", "Cd", "Se", "Cd", "Se", "Cd", "Se", "Cd", "Se", "Cd", "Se", "Cd", "Se", "Cd", "Cd", "Se", "Se", "Se", "Cd", "Cd", "Se", "Se", "Cd", "Cd", "Se", "Se", "Se", "Cd", "Cd", "Se", "Cd", "Ni", "Ga", "Ga", "Ga", "Ga", "Ga", "Ni", "Ni", "Ni", "Ni", "Ni", "Ga", "Ga", "Ga", "Ga", "Ga", "Ni", "Ni", "Ni", "Ni", "Ni", "Ga", "Ga", "Ga", "Ga", "Ga", "Ni", "Ni", "Ni", "Ni", "Ni", "Ga", "Ga", "Ga", "Ga", "Ga", "Ni", "Ni", "Ni", "Ni", "Ni", "Ga", "Ga", "Ga", "Ga", "Ga", "Ni", "Ni", "Ni", "Ni", "Ni", "Ga", "Ga", "Ga", "Ga", "Ga", "Ni", "Ni", "Ni", "Ni", "Ni", "Ga", "Ga", "Ga", "Ga", "Ga", "Ni", "Ni", "Ni", "Ni", "Ni"], "cartesian_positions_angstrom": [[-5.866, 11.48, -16.749], [1.968, 7.237, -16.745], [-4.994, 8.653, -16.695], [-3.341, 3.025, -16.647], [-4.144, 5.797, -16.648], [-2.733, 7.708, -16.146], [-0.952, 1.982, -16.121], [-1.805, 4.796, -16.116], [-4.412, 13.304, -15.954], [-3.575, 10.592, -15.88], [0.52, 3.81, -15.482], [-0.475, 6.7, -15.41], [-2.213, 12.41, -15.122], [-1.362, 9.423, -15.118], [-7.348, 7.997, -15.017], [-5.978, 9.932, -14.931], [0.931, 8.474, -14.886], [1.835, 5.747, -14.906], [-4.975, 7.061, -14.79], [-4.364, 4.237, -14.62], [-2.797, 6.112, -14.21], [-3.841, 8.986, -14.136], [-2.179, 3.219, -14.177], [3.106, 7.585, -14.106], [-4.817, 11.799, -14.036], [-0.682, 5.007, -13.784], [0.018, 2.465, -13.628], [0.211, 7.19, -12.521], [-4.396, 4.419, -12.091], [-4.43, 7.163, -12.051], [-0.046, 4.019, -11.796], [-4.222, 11.953, -11.683], [0.062, 0.606, -11.697], [-2.055, 7.881, -10.867], [-2.122, 10.506, -10.742], [-6.335, 10.79, -10.589], [1.961, 7.882, -10.569], [-2.402, 3.447, -10.573], [-6.338, 8.12, -10.498], [-2.144, 7.135, -8.314], [-2.183, 11.476, -8.223], [-2.208, 4.456, -8.143], [2.163, 4.432, -8.058], [2.11, 7.08, -8.055], [-6.485, 7.045, -8.078], [-0.03, 10.654, -6.896], [-0.065, 7.993, -6.877], [-4.324, 10.604, -6.889], [-4.283, 7.945, -6.907], [-0.045, 3.524, -6.896], [-0.006, 0.865, -6.905], [0.0, 7.088, -4.391], [0.0, 4.424, -4.391], [-4.346, 7.088, -4.391], [-4.346, 4.424, -4.391], [-4.346, 14.177, -4.391], [-4.346, 11.513, -4.391], [-2.173, 3.544, -3.136], [2.173, 7.968, -3.136], [-2.173, 10.633, -3.136], [-2.173, 7.968, -3.136], [-6.519, 10.633, -3.136], [-6.519, 7.968, -3.136], [2.173, 7.088, -0.627], [2.173, 4.424, -0.627], [-2.173, 7.088, -0.627], [-2.173, 4.424, -0.627], [-6.519, 7.088, -0.627], [-2.173, 11.513, -0.627], [0.0, 3.544, 0.627], [0.0, 0.879, 0.627], [0.0, 10.633, 0.627], [0.0, 7.968, 0.627], [-4.346, 10.633, 0.627], [-4.346, 7.968, 0.627], [-4.346, 14.177, 3.136], [-4.346, 11.513, 3.136], [0.0, 7.088, 3.136], [0.0, 4.424, 3.136], [-4.346, 7.088, 3.136], [-4.346, 4.424, 3.136], [-6.519, 10.633, 4.391], [-6.519, 7.968, 4.391], [-2.173, 3.544, 4.391], [2.173, 7.968, 4.391], [-2.173, 10.633, 4.391], [-2.173, 7.968, 4.391], [-6.492, 7.074, 6.886], [-2.224, 11.5, 6.908], [2.199, 7.067, 6.894], [2.234, 4.413, 6.89], [-2.203, 7.085, 6.906], [-2.157, 4.417, 6.902], [0.058, 3.497, 8.078], [-0.025, 10.613, 8.067], [0.005, 7.962, 8.092], [0.034, 0.839, 8.145], [-4.363, 7.98, 8.19], [-4.358, 10.658, 8.313], [0.008, 6.954, 10.548], [0.143, 4.351, 10.573], [-4.363, 4.456, 10.569], [-4.523, 7.115, 10.709], [-8.533, 7.057, 10.669], [-4.34, 11.48, 10.846], [2.206, 8.0, 11.688], [-2.179, 7.941, 11.726], [-2.163, 3.64, 11.77], [-1.967, 10.809, 12.12], [-6.528, 8.086, 12.145], [2.087, 3.819, 12.419], [2.603, 6.958, 13.705], [-1.955, 7.264, 14.044], [-1.264, 4.484, 14.076], [-3.969, 12.909, 14.116], [-0.404, 1.686, 14.18], [-3.233, 10.121, 14.335], [-6.782, 7.628, 14.576], [-1.797, 11.909, 14.774], [0.852, 3.504, 14.86], [0.086, 6.333, 14.928], [-0.97, 9.278, 14.939], [-3.764, 3.951, 15.106], [-4.624, 6.623, 15.113], [1.325, 8.336, 15.227], [-5.559, 9.622, 15.212], [2.31, 5.268, 15.299], [-2.407, 5.771, 15.947], [-3.243, 8.378, 15.914], [3.649, 7.157, 16.077], [-1.521, 2.94, 16.107], [-4.185, 11.453, 16.207], [-7.03, 6.169, 16.608], [0.832, 1.853, 16.622], [-0.11, 4.793, 16.714], [-0.952, 7.646, 16.705], [-1.892, 10.447, 16.761], [-5.564, 7.983, 17.115], [-4.728, 5.183, 17.245], [2.186, 3.751, 17.278], [0.452, 9.536, 17.327], [1.286, 6.664, 17.332], [-1.633, 1.39, 17.948], [-2.489, 4.281, 17.942], [-3.352, 7.048, 17.947], [-4.213, 9.8, 17.94], [-5.15, 12.722, 17.984], [-1.92, 8.898, 18.678], [-2.848, 11.72, 18.653], [-8.02, 7.428, 18.523], [-0.186, 3.213, 18.559], [-1.09, 6.142, 18.621], [0.348, 7.968, 19.263], [-0.527, 10.79, 19.25], [-5.739, 6.494, 19.156], [-6.608, 9.267, 19.162], [1.175, 5.083, 19.234], [-4.355, 8.35, 19.894], [-5.264, 11.127, 19.84], [2.584, 6.907, 19.875], [-2.554, 2.72, 19.868], [-3.443, 5.558, 19.91], [-2.081, 7.415, 20.594], [-2.951, 10.183, 20.614], [-3.818, 12.983, 20.512], [-0.313, 1.648, 20.47], [-1.173, 4.565, 20.507], [-6.74, 7.773, 21.093], [1.112, 3.49, 21.104], [0.211, 6.419, 21.195], [-0.633, 9.241, 21.209], [-5.895, 4.985, 21.128], [-4.477, 6.872, 21.82], [-5.317, 9.633, 21.841], [2.518, 5.333, 21.818], [1.671, 8.231, 21.778], [-3.574, 3.996, 21.786], [3.958, 7.155, 22.4], [-1.26, 2.998, 22.384], [-2.208, 5.859, 22.47], [-3.125, 8.674, 22.668], [-3.955, 11.515, 22.56]]}}], "notes_on_the_results": {"notes": ["in cell 2 the two interfaces together are rich in the semiconductor's anions, as the search could choose among a face's endings and add atoms; a real contact with fewer to draw on could have another barrier", "at electron barriers under 0.16 eV the Fermi level is inside r²SCAN's own conduction band, whose electrons may hold the barrier up", "the search could add or remove atoms at the chemical potentials given, as if from a reservoir, and the interface energy includes what that gained; had the two crystals been their only source, with pure elements left over, the same cells would give 1.28 J/m², or less if those elements reacted in turn", "the calculated gap is 0.2 to 0.4 eV narrower than the measured one"]}, "run_times": ["structure search with the learned potential PET-MAD, 3 runs (113 to 182 atoms): 767 to 1,118 s each on 16 vCPUs (AMD EPYC, Intel Xeon).", "r²SCAN relaxation in our DFT code, 2 runs (113 to 176 atoms): 196 to 560 s each on 16 vCPUs (AMD EPYC, Intel Xeon).", "r²SCAN single point in our DFT code (176 atoms): 397 s on 60 vCPUs (AMD EPYC).", "r²SCAN single point in our DFT code (113 atoms): 270 s on 16 vCPUs (AMD EPYC).", "r²SCAN relaxation in our DFT code (182 atoms): 286 s on 60 vCPUs (AMD EPYC).", "r²SCAN single point in our DFT code (182 atoms): 186 s on 60 vCPUs (AMD EPYC)."]}